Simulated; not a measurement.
{"material": "amorphous Si₅₄Al₂₆La₁₄B₆ oxynitride with 45% N", "nominal_atomic_percent": {"Al": 10.63, "B": 2.45, "La": 5.73, "N": 26.59, "O": 32.5, "Si": 22.09}, "how_its_cells_were_made": "The learned potential PET-MAD-S 1.6 cooled 6 melts of about 101 atoms (starting temperature 4000 to 4300 K) at 110 to 120 K/ps, with its pressure corrected to DFT's, to 45% of their starting temperature, and then to 300 K in a few ps. VASP, in r²SCAN+rVV10 without spin, then relaxed each glass's atoms and volume at 0 K. Springs kept the hot anions from pairing. So fast a quench leaves more disorder than a real glass has, and the composition may really crystallise or unmix.", "cell": "Number 1 of 6. One cell's values scatter about the glass's.", "atoms_in_the_cell": {"Al": 10, "B": 2, "La": 6, "N": 26, "O": 32, "Si": 22}, "structure": {"method": "A learned potential's quench, last relaxed in r²SCAN+rVV10 by our DFT code.", "cubic_cell_side_angstrom": 10.623, "positions_angstrom": {"Al": [[4.99, 4.18, 5.46], [0.94, 5.34, 5.19], [9.49, 7.16, 8.72], [7.38, 0.94, 0.35], [0.78, 1.66, 9.48], [5.08, 1.86, 6.65], [9.06, 6.62, 3.54], [8.66, 9.86, 2.49], [9.54, 1.71, 2.9], [3.17, 3.38, 8.27]], "B": [[8.63, 8.83, 10.39], [7.25, 5.34, 8.49]], "La": [[6.54, 3.82, 2.25], [2.27, 10.28, 1.18], [5.47, 0.11, 3.83], [6.98, 10.44, 7.89], [2.22, 7.84, 8.83], [3.06, 5.56, 1.49]], "N": [[8.98, 7.23, 5.29], [1.89, 8.95, 3.15], [3.64, 6.67, 3.45], [1.07, 1.44, 0.58], [8.69, 2.43, 7.02], [7.92, 4.67, 5.24], [3.68, 3.09, 6.47], [1.0, 1.46, 6.19], [2.43, 1.75, 8.56], [7.39, 4.0, 8.93], [10.32, 3.2, 9.08], [10.28, 0.08, 2.74], [9.05, 2.0, 4.65], [9.76, 8.12, 2.62], [0.59, 10.58, 8.64], [1.47, 7.1, 5.28], [5.08, 6.0, 5.95], [6.2, 2.67, 5.41], [10.56, 8.13, 7.48], [4.06, 8.56, 4.99], [2.53, 3.34, 2.12], [5.07, 0.09, 6.33], [6.12, 6.22, 8.64], [8.74, 9.0, 8.99], [10.26, 3.22, 2.02], [6.75, 8.26, 6.56]], "O": [[2.58, 9.83, 7.03], [7.68, 9.49, 4.05], [10.39, 5.34, 6.47], [1.0, 8.24, 0.37], [5.86, 7.94, 0.03], [1.44, 4.17, 0.05], [10.46, 5.45, 3.76], [4.92, 1.93, 2.5], [7.87, 1.12, 2.12], [6.38, 2.51, 0.26], [3.66, 9.37, 10.1], [6.47, 7.28, 4.02], [9.29, 10.58, 6.8], [8.28, 9.73, 0.72], [8.34, 1.44, 9.53], [4.82, 9.75, 1.79], [9.08, 7.5, 0.09], [2.0, 4.69, 8.23], [0.1, 6.05, 9.29], [4.42, 8.16, 7.62], [3.72, 6.54, 10.04], [5.6, 5.4, 0.79], [4.53, 3.83, 9.33], [8.36, 5.99, 7.79], [10.61, 9.3, 5.04], [6.13, 10.5, 10.22], [1.67, 3.85, 4.9], [4.54, 4.1, 3.7], [5.83, 1.92, 8.26], [8.5, 5.4, 2.33], [3.09, 1.74, 4.3], [0.25, 5.93, 1.39]], "Si": [[7.88, 3.0, 5.56], [1.78, 0.59, 7.55], [8.73, 2.82, 8.68], [2.63, 7.86, 4.17], [5.94, 3.09, 9.4], [5.11, 9.38, 0.24], [7.45, 8.17, 5.06], [10.42, 7.49, 1.13], [0.05, 7.89, 5.82], [2.27, 2.53, 5.55], [5.34, 6.46, 10.18], [9.83, 1.46, 6.09], [5.66, 7.08, 7.17], [9.99, 9.67, 8.0], [0.3, 9.34, 3.44], [3.68, 2.77, 3.13], [10.05, 4.81, 2.31], [4.08, 9.39, 6.48], [8.85, 5.64, 6.16], [1.19, 2.94, 1.21], [4.88, 7.03, 4.55], [0.71, 4.55, 9.22]]}}, "density": {"method": "The volume that VASP's r²SCAN+rVV10 gave after the learned potential's quench.", "known_error": "It was 4% from the measured density (root mean square) in 45 oxide glasses and dense films.", "g_per_cm3": 3.63}, "thermal_conductivity": {"method": "Calculated by the harmonic theory of Allen and Feldman, in r²SCAN+rVV10 without spin, by our plane-wave PAW DFT code. That relaxed the cell's atoms again at its volume, to 0.003 eV/Å, and found its force constants by perturbation theory, at 500 eV and Γ. They were interpolated to 4×4×4 wavevectors, with the long-ranged forces of the Born charges. A mode's diffusivity sums its couplings to the others by the heat flux, and we gave that sum's delta function a Gaussian's standard deviation of 1.6 meV, which is four spacings of the lower half of the modes. The modes have Bose–Einstein statistics, and the structure is frozen at every temperature. Anharmonicity, the long free paths of sound waves, any electrons' heat and a film's interfaces are left out.", "known_error": "It usually reads low, and it failed its check on films. For about 55 bulk oxide glasses at room temperature, it gave a median 0.8 of the measured value, and 0.65 to 1.1 for eight in ten. About a quarter of those were measured as diffusivities, which we multiplied by our own heat capacities. For 19 oxide and nitride films the median was 0.8 too, but that range was 0.5 to 1.6, and it predicted the changes between one laboratory's films no better than assuming none. In–Zn and In–Ga–Zn oxides read 0.45 to 0.75, and no oxide of Hf or Zr could be checked. Other temperatures are nearly unchecked, and the cold values can be much lower still, as Si₃N₄'s was at 100 K.", "at_300_k_w_per_m_k": 0.93, "along_x_y_and_z_at_300_k_w_per_m_k": [0.905, 1.0, 0.884], "by_temperature_w_per_m_k": {"100 K": 0.378, "150 K": 0.579, "200 K": 0.732, "250 K": 0.845, "300 K": 0.93, "400 K": 1.04, "500 K": 1.11, "600 K": 1.15}}, "dielectric_response": {"method": "Perturbation theory in r²SCAN+rVV10 by our DFT code, on a shifted 2×2×2 mesh, with the ions' part from the harmonic modes at Γ. One soft mode can dominate that part in a cell.", "known_error": "These weren't themselves checked against measurements. In 356 oxide cells both constants were a median 2% above those of a method in VASP, whose static constant erred by about 25% against measured oxides. That one was 1.6 to 1.8 times too high for five of nine films with much La or Zr, and only 0.4 to 0.6 of the four highest measured constants, those of Nb₂O₅, SrTa₂O₆, LaLuO₃ and a bismuth borate.", "electronic_dielectric_constant": 3.53, "static_dielectric_constant": 11.2, "mean_born_charges_e": {"Al": 2.76, "B": 2.17, "La": 4.1, "N": -2.36, "O": -2.03, "Si": 3.17}}, "run_times": ["r²SCAN+rVV10 relaxation, perturbation theory with a field and Allen–Feldman sums in our DFT code (98 atoms): 363 s on 16 vCPUs (AMD EPYC)."]}